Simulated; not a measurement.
{"formula": "CsRb2VO4", "space_group": "Pmn2_1", "property": "spin–orbit splittings at the band edges", "method": {"name": "r²SCAN with spin–orbit coupling", "program": "dft", "known_error": "In our tests on 11 semiconductors with no atom heavier than tellurium, r²SCAN's split-off energies were typically 5% under the measured ones (in Carrier and Wei, arXiv:cond-mat/0403409), while its gaps are usually too narrow, and its spin splittings have had only one test against measurement (Sakano et al., arXiv:1205.3005)."}, "notes": ["The bands, and so the gap, were made self-consistent with spin–orbit coupling, with no atom moved.", "The remaining notes are on the crystal's structure and ground state.", "In a chromate or an alkali metal's vanadate, the gap in r²SCAN can be too wide, as four were by 15 to 23% in our tests."], "structure": {"cell": {"a": 8.296, "b": 6.851, "c": 6.528}, "sites": [["Cs", "2a", 0, 0.0941, 0], ["Rb", "4b", 0.232, 0.3527, 0.4933], ["V", "2a", 0, 0.8154, 0.4827], ["O", "2a", 0, 0.0654, 0.4651], ["O", "2a", 0, 0.7153, 0.2403], ["O", "4b", 0.1699, 0.7383, 0.6094]], "relaxed_in": "r²SCAN", "starting_structure": "a calculated one from the Alexandria database"}, "values": {"r²SCAN_gap_without_the_coupling_eV": 4.09, "r²SCAN_gap_with_the_coupling_eV": 4.09, "valence_top_at": "Γ", "conduction_bottom_at": "Γ", "valence_spin_splitting_meV": 0, "valence_spin_splitting_coefficient_α_eV_Å": "under 0.05", "conduction_spin_splitting_meV": 0, "conduction_spin_splitting_coefficient_α_eV_Å": "under 0.05"}, "ground_state": {"method": "r²SCAN", "program": "dft", "energy_above_hull_meV_per_atom": 45, "magnetic_order": "none"}, "notes_on_the_results": {"notes": ["Without the coupling, neither edge is a threefold level that lies clear of the other bands, so no split-off energy is given.", "Spins at the valence edge: the band's two branches lie within 1 meV of each other. Near Γ they have no splitting that is linear in k, or one with a coefficient under 0.05 eV Å. The fit gives about 0.005, which is too small to be resolved here.", "Spins at the conduction edge: the band's two branches lie within 1 meV of each other. Near Γ they have no splitting that is linear in k, or one with a coefficient under 0.05 eV Å. The fit gives about 0.024, which is too small to be resolved here."]}, "run_times": {"this_property": ["r²SCAN+SOC single point with band energies (16 atoms, 36 k-points, with a search for the band edges over many further k-points): 83 s on 16 vCPUs (Intel Xeon)."]}}